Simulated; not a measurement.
{"material": "amorphous Hf₄₅Zr₃₇Sc₁₈ oxide", "nominal_atomic_percent": {"Hf": 15.46, "O": 65.64, "Sc": 6.19, "Zr": 12.71}, "how_its_cells_were_made": "The learned potential PET-MAD-S 1.6 cooled 6 melts of about 98 atoms (starting temperature 4200 to 4500 K) at 93 to 99 K/ps, with its pressure corrected to DFT's, to 45% of their starting temperature, and then to 300 K in a few ps. VASP, in r²SCAN+rVV10 without spin, then relaxed each glass's atoms and volume at 0 K. Springs kept the hot anions from pairing. So fast a quench leaves more disorder than a real glass has, and the composition may really crystallise or unmix.", "cell": "Number 1 of 6. One cell's values scatter about the glass's.", "atoms_in_the_cell": {"Hf": 16, "O": 67, "Sc": 6, "Zr": 13}, "structure": {"method": "A learned potential's quench, last relaxed in r²SCAN+rVV10 by our DFT code.", "cubic_cell_side_angstrom": 10.736, "positions_angstrom": {"Hf": [[6.37, 6.27, 1.39], [5.52, 0.82, 1.25], [4.23, 6.51, 4.59], [8.55, 2.96, 9.37], [8.07, 0.5, 3.9], [8.2, 10.23, 9.42], [4.96, 9.2, 9.5], [1.78, 8.76, 5.69], [1.21, 3.87, 8.73], [7.19, 4.48, 6.86], [2.19, 1.28, 3.65], [2.35, 4.06, 5.68], [3.86, 3.85, 1.78], [9.26, 8.27, 3.56], [4.76, 10.16, 4.4], [4.16, 8.56, 1.82]], "O": [[7.45, 0.86, 1.93], [1.02, 10.69, 10.34], [0.56, 8.45, 4.15], [2.14, 5.82, 4.44], [7.14, 10.0, 7.56], [1.33, 0.25, 2.16], [7.85, 6.29, 0.02], [3.67, 2.35, 5.14], [6.16, 0.83, 4.36], [7.92, 2.69, 3.78], [6.77, 3.11, 8.4], [7.61, 6.66, 6.78], [7.2, 4.68, 2.26], [2.77, 10.55, 5.05], [9.31, 9.23, 0.22], [8.03, 9.38, 4.8], [0.48, 5.28, 10.24], [9.95, 10.04, 8.37], [7.03, 8.62, 9.73], [10.38, 7.2, 1.99], [3.99, 10.15, 0.45], [8.62, 4.78, 8.31], [4.94, 0.05, 6.4], [3.26, 7.54, 6.28], [1.25, 10.64, 6.95], [0.92, 5.0, 6.98], [9.02, 1.14, 10.51], [6.54, 2.66, 6.1], [10.06, 2.08, 2.19], [2.35, 7.8, 1.31], [9.44, 6.79, 4.91], [1.36, 2.74, 10.49], [6.4, 5.02, 4.91], [8.94, 4.33, 5.68], [5.65, 9.71, 2.52], [0.79, 7.8, 9.97], [4.15, 4.45, 3.67], [3.89, 0.64, 2.8], [2.98, 5.0, 9.12], [9.23, 7.29, 8.71], [8.31, 1.28, 8.1], [5.5, 7.86, 7.92], [1.11, 2.72, 4.7], [5.5, 2.63, 2.38], [9.34, 3.78, 0.34], [9.46, 10.14, 2.82], [3.25, 7.7, 9.24], [4.53, 1.96, 8.25], [4.13, 2.25, 0.32], [10.38, 2.63, 8.3], [3.29, 10.18, 8.5], [7.74, 7.12, 2.82], [2.2, 2.75, 7.35], [6.13, 0.24, 9.91], [9.96, 4.53, 3.03], [5.16, 7.73, 0.3], [4.96, 4.94, 0.5], [4.9, 6.78, 2.68], [5.76, 5.33, 8.4], [3.12, 8.23, 3.74], [5.41, 8.26, 4.97], [0.61, 7.96, 7.03], [2.19, 2.71, 2.17], [6.85, 2.8, 0.04], [2.09, 5.23, 1.57], [4.03, 5.09, 6.23], [9.5, 1.12, 5.32]], "Sc": [[2.44, 1.01, 0.53], [9.88, 3.0, 4.43], [9.96, 6.37, 6.94], [6.87, 8.51, 6.28], [1.24, 9.39, 8.8], [5.2, 3.47, 9.64]], "Zr": [[10.18, 0.91, 7.23], [8.25, 5.38, 3.94], [5.57, 3.02, 4.37], [6.28, 1.19, 7.53], [7.24, 6.81, 8.85], [10.26, 0.19, 1.1], [4.02, 6.41, 7.85], [2.19, 6.45, 10.49], [8.02, 2.87, 1.68], [3.19, 0.91, 7.07], [1.45, 7.0, 2.94], [0.43, 3.8, 1.27], [9.74, 7.28, 10.69]]}}, "density": {"method": "The volume that VASP's r²SCAN+rVV10 gave after the learned potential's quench.", "known_error": "It was 4% from the measured density (root mean square) in 45 oxide glasses and dense films.", "g_per_cm3": 7.22}, "thermal_conductivity": {"method": "Calculated by the harmonic theory of Allen and Feldman, in r²SCAN+rVV10 without spin, by our plane-wave PAW DFT code. That relaxed the cell's atoms again at its volume, to 0.003 eV/Å, and found its force constants by perturbation theory, at 500 eV and Γ. They were interpolated to 4×4×4 wavevectors, with the long-ranged forces of the Born charges. A mode's diffusivity sums its couplings to the others by the heat flux, and we gave that sum's delta function a Gaussian's standard deviation of 1.1 meV, which is four spacings of the lower half of the modes. The modes have Bose–Einstein statistics, and the structure is frozen at every temperature. Anharmonicity, the long free paths of sound waves, any electrons' heat and a film's interfaces are left out.", "known_error": "It usually reads low, and it failed its check on films. For about 55 bulk oxide glasses at room temperature, it gave a median 0.8 of the measured value, and 0.65 to 1.1 for eight in ten. About a quarter of those were measured as diffusivities, which we multiplied by our own heat capacities. For 19 oxide and nitride films the median was 0.8 too, but that range was 0.5 to 1.6, and it predicted the changes between one laboratory's films no better than assuming none. In–Zn and In–Ga–Zn oxides read 0.45 to 0.75, and no oxide of Hf or Zr could be checked. Other temperatures are nearly unchecked, and the cold values can be much lower still, as Si₃N₄'s was at 100 K.", "at_300_k_w_per_m_k": 0.957, "along_x_y_and_z_at_300_k_w_per_m_k": [0.949, 0.929, 0.993], "by_temperature_w_per_m_k": {"100 K": 0.444, "150 K": 0.639, "200 K": 0.783, "250 K": 0.885, "300 K": 0.957, "400 K": 1.05, "500 K": 1.09, "600 K": 1.12}}, "dielectric_response": {"method": "Perturbation theory in r²SCAN+rVV10 by our DFT code, on a shifted 2×2×2 mesh, with the ions' part from the harmonic modes at Γ. One soft mode can dominate that part in a cell.", "known_error": "These weren't themselves checked against measurements. In 356 oxide cells both constants were a median 2% above those of a method in VASP, whose static constant erred by about 25% against measured oxides. That one was 1.6 to 1.8 times too high for five of nine films with much La or Zr, and only 0.4 to 0.6 of the four highest measured constants, those of Nb₂O₅, SrTa₂O₆, LaLuO₃ and a bismuth borate.", "electronic_dielectric_constant": 4.59, "static_dielectric_constant": 22.6, "mean_born_charges_e": {"Hf": 5.08, "O": -2.55, "Sc": 3.97, "Zr": 5.04}}, "run_times": ["r²SCAN+rVV10 relaxation, perturbation theory with a field and Allen–Feldman sums in our DFT code (102 atoms): 699 s on 16 vCPUs (AMD EPYC)."]}